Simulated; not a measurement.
{"formula": "Ca2CrHfO6", "space_group": "P2_1/c", "property": "surface energy and band edges", "of": {"face": "(0 1 0)", "termination": "O, with O at 0.08 Å and Ca at 0.93 Å beneath it as cut"}, "method": {"name": "r²SCAN+U (U = 1 eV on Cr) on a slab", "program": "dft"}, "notes": ["The cut breaks 14.4 Ca–O (2.44 to 2.58 Å), 4.8 Cr–O (1.97 Å) and 4.8 Hf–O (2.09 Å) bonds per nm², for the two new faces together.", "In the slab, the orbitals that have a U started from the crystal's own filling. The free atoms were slightly shaken. The outer ions' other fillings weren't searched, and one may lie lower.", "The slab is bare and stoichiometric. A learned potential (PET-OMat) chose its cut and starting positions, from which r²SCAN+U relaxed it.", "The values leave out spin–orbit coupling.", "The remaining notes are on the crystal's structure and ground state.", "r²SCAN+U can choose the wrong magnetic order, or give one to a crystal that really has none."], "caution": "Some of these results are doubtful; see the notes after them.", "structure": {"cell": {"a": 5.425, "b": 5.566, "c": 9.377, "beta": 125}, "sites": [["Ca", "4e", 0.237, 0.0467, 0.7489], ["Cr", "2a", 0, 0, 0], ["Hf", "2d", 0.5, 0, 0.5], ["O", "4e", 0.1528, 0.2133, 0.4521], ["O", "4e", 0.2375, 0.6982, 0.4563], ["O", "4e", 0.3243, 0.0249, 0.2382]], "relaxed_in": "r²SCAN+U (U = 1 eV on Cr)", "starting_structure": "a calculated one from the Alexandria database", "slab": {"atoms": 40, "thickness_A": 11.1, "surface_cell": {"a": 5.43, "b": 7.68, "gamma": 90.3}}}, "values": {"surface_energy_J_per_m2": null, "ionisation_energy_eV": null, "electron_affinity_eV": null}, "ground_state": {"method": "r²SCAN+U", "program": "dft", "energy_above_hull_meV_per_atom": 42, "magnetic_order": "ferromagnetic"}, "notes_on_the_results": {"notes": ["The slab, or the cell that it's set against, may not have kept the crystal's state of spins and orbitals. So its figures are unreliable, and none is given as a value.", "The remaining notes are on the crystal's structure and ground state.", "In our tests on oxides of tetravalent or pentavalent Cr, so narrow a gap in r²SCAN with a U was typically a quarter of HSE06's. So it may be several times too narrow, though the only one that we could set against measurement was too wide."], "on_the_method": {"known_error": "None applies, since it gives no value."}}, "run_times": {"this_property": ["The learned potential PET-OMat, first guess at the structure, which DFT may not use (20 atoms): 7 s on 4 vCPUs (AMD EPYC).", "The learned potential PET-OMat, screening and relaxations of candidate slabs, 4 runs (at most 96 atoms): from 2.0 min (1 face) to 4.4 min (14 faces) on 16 vCPUs, summing to 11 min.", "r²SCAN+U relaxation in a fixed cell, 8 runs (spin-polarised): from 69 s (20 atoms, 180 k-points, 6 steps) to 4.1 min (40 atoms, 15 k-points, cell with vacuum, 7 steps) on 16 vCPUs, summing to 21 min.", "r²SCAN+U single point, 11 runs (spin-polarised): from 20 s (20 atoms, 180 k-points) to 4.1 min (60 atoms, 36 k-points, cell with vacuum) on 16 vCPUs, summing to 18 min.", "r²SCAN+U single point with band energies, 3 runs (spin-polarised): from 15 s (20 atoms, 90 k-points, bands at 1 k-point) to 8.8 min (60 atoms, 36 k-points, bands at 38 k-points, cell with vacuum) on 16 vCPUs (AMD EPYC), summing to 14 min.", "r²SCAN+U single point with band energies (20 atoms, 36 k-points, bands at 1 k-point, spin-polarised): 22 s on 4 vCPUs (Intel Xeon).", "HSE06 single point with band energies (20 atoms, 36 k-points, bands at 3 k-points, spin-polarised): 86 s on 16 vCPUs (AMD EPYC).", "HSE06 single point, 2 runs (40 atoms, 9 k-points, spin-polarised, cell with vacuum): 59 min to 2.7 h each on 16 vCPUs.", "Together these used 77 vCPU-hours.", "These runs were for 3 cuts of its faces together."]}}